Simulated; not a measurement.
{"material": "amorphous Ga₀.₉La₀.₁O₁.₂₉N₀.₁₄ on 4H-SiC", "family": "amorphous insulators on GaN and silicon carbide", "design": {"channel": "4H-SiC", "host": "Ga", "guest": "La", "share": 0.1, "nitrogen": 0.1}, "what": "one periodic stack of amorphous Ga₀.₉La₀.₁O₁.₂₉N₀.₁₄ and 4H-SiC(0001), with two interfaces", "formula": "Ga43La5C120H24N8O72Si120", "method": "Quenched from the melt with the learned potential PET-MAD, and partly relaxed in r²SCAN with the channel's inner planes held. The barriers use this stack's line-up, HSE06 edges for the channel, and dielectric-dependent PBE0 edges for the vibrating glass. The channel is two mirrored halves, whose backs are capped with hydrogen and face each other across a gap.", "check_against_measurements": {"summary": "Barriers for holes were compared with 18 photoemission values from three groups, mostly of simple oxides on GaN. A change of insulator within one group's values was 0.63 eV off, against 1.03 eV for predicting no change, but among the metal oxides alone it was hardly better than predicting no change. Barriers for electrons failed the same check (1.6 eV off, no better than no change), and oxynitrides, the interface's own dipole and the other properties are unchecked.", "properties": {"barrier for holes": {"bar": "missed, with an error in a change of 0.63 eV, where 0.5 was allowed and predicting no change gives 1.03", "least_change_taken_as_resolved": "0.65 eV"}}, "failed": {"barrier for electrons": "an error in a change of 1.63 eV, against a bar of 0.50 and 1.60 for predicting no change"}}, "known_limit": "Against 12 measured cases on GaN and SiC, ten of this method's conduction edges were within about 0.8 eV, as often high as low. MgO's was about 3 eV too low, and that of an oxide of Al and Ti 1.5 eV too high. So a change in the barrier for electrons between insulators was no better than predicting none.", "caveats": ["By our own rule, a cell is partly crystallised if its cations' strongest Bragg peak is over half a perfect crystal's. Glassy ones have 0.15 to 0.4 of it, and some lie between.", "The hybrid's gaps of these glasses can miss those of real films by about 2 eV either way. Silica's is 9.9 eV against a measured 8.9 (Afanas'ev and Stesmans, 2000), and MgO's barriers on GaN are 2.3 eV for holes and 0.1 for electrons, against a measured 1.2 and 2.8 (Supardan and colleagues, 2019)."], "quench_ps": 14.1, "partly_crystallised": false, "strongest_bragg_peak_of_the_cations": 0.227, "barriers_ev": {"electrons": -0.229, "holes": 1.588}, "r2scan_gap_at_one_k_point_ev": 2.176, "largest_force_left_ev_angstrom": 0.648, "structure_from_learned_potential": {"lattice_angstrom": [[9.228, 5.328, 0.0], [-9.228, 5.328, 0.0], [0.0, 0.0, 46.016]], "sites_fractional": [["Si", 0.9959, 0.4976, 0.5948], ["Si", 0.1625, 0.835, 0.5947], ["Si", 0.9983, 0.0008, 0.5946], ["Si", 0.1589, 0.3312, 0.5964], ["Si", 0.3292, 0.6708, 0.598], ["Si", 0.3326, 0.1703, 0.5944], ["Si", 0.5012, 0.5006, 0.5953], ["Si", 0.6641, 0.828, 0.5954], ["Si", 0.4984, 0.9984, 0.5969], ["Si", 0.6655, 0.3348, 0.5948], ["Si", 0.8335, 0.6672, 0.5935], ["Si", 0.8282, 0.1638, 0.5956], ["C", 0.1631, 0.667, 0.5823], ["C", 0.3325, 0.001, 0.5824], ["C", 0.1646, 0.1687, 0.5817], ["C", 0.3297, 0.5007, 0.5845], ["C", 0.4981, 0.8322, 0.5826], ["C", 0.4992, 0.3341, 0.5811], ["C", 0.6657, 0.6652, 0.5809], ["C", 0.8299, 0.9984, 0.5822], ["C", 0.6632, 0.1655, 0.5825], ["C", 0.8321, 0.4998, 0.581], ["C", 0.9986, 0.8352, 0.581], ["C", 0.9958, 0.3312, 0.5818], ["Si", 0.1663, 0.6668, 0.5411], ["Si", 0.3336, 0.0001, 0.541], ["Si", 0.1663, 0.1674, 0.5407], ["Si", 0.3324, 0.5003, 0.5418], ["Si", 0.4994, 0.833, 0.5414], ["Si", 0.5, 0.3336, 0.5405], ["Si", 0.6663, 0.6664, 0.5404], ["Si", 0.8324, 0.9997, 0.5409], ["Si", 0.6657, 0.166, 0.5411], ["Si", 0.8331, 0.4998, 0.5404], ["Si", 0.9999, 0.8337, 0.5403], ["Si", 0.9994, 0.3328, 0.5408], ["C", 0.1667, 0.5, 0.5273], ["C", 0.3333, 0.8333, 0.5273], ["C", 0.1667, 1.0, 0.5273], ["C", 0.3333, 0.3333, 0.5273], ["C", 0.5, 0.6667, 0.5273], ["C", 0.5, 0.1667, 0.5273], ["C", 0.6667, 0.5, 0.5273], ["C", 0.8333, 0.8333, 0.5273], ["C", 0.6667, 1.0, 0.5273], ["C", 0.8333, 0.3333, 0.5273], ["C", 0.0, 0.6667, 0.5273], ["C", 0.0, 0.1667, 0.5273], ["Si", 0.1667, 0.5, 0.4861], ["Si", 0.3333, 0.8333, 0.4861], ["Si", 0.1667, 1.0, 0.4861], ["Si", 0.3333, 0.3333, 0.4861], ["Si", 0.5, 0.6667, 0.4861], ["Si", 0.5, 0.1667, 0.4861], ["Si", 0.6667, 0.5, 0.4861], ["Si", 0.8333, 0.8333, 0.4861], ["Si", 0.6667, 1.0, 0.4861], ["Si", 0.8333, 0.3333, 0.4861], ["Si", 0.0, 0.6667, 0.4861], ["Si", 0.0, 0.1667, 0.4861], ["C", 0.1667, 0.6667, 0.4724], ["C", 0.3333, 0.0, 0.4724], ["C", 0.1667, 0.1667, 0.4724], ["C", 0.3333, 0.5, 0.4724], ["C", 0.5, 0.8333, 0.4724], ["C", 0.5, 0.3333, 0.4724], ["C", 0.6667, 0.6667, 0.4724], ["C", 0.8333, 0.0, 0.4724], ["C", 0.6667, 0.1667, 0.4724], ["C", 0.8333, 0.5, 0.4724], ["C", 0.0, 0.8333, 0.4724], ["C", 0.0, 0.3333, 0.4724], ["Si", 0.1667, 0.6667, 0.4314], ["Si", 0.3333, 0.0, 0.4314], ["Si", 0.1667, 0.1667, 0.4314], ["Si", 0.3333, 0.5, 0.4314], ["Si", 0.5, 0.8333, 0.4314], ["Si", 0.5, 0.3333, 0.4314], ["Si", 0.6667, 0.6667, 0.4314], ["Si", 0.8333, 0.0, 0.4314], ["Si", 0.6667, 0.1667, 0.4314], ["Si", 0.8333, 0.5, 0.4314], ["Si", 0.0, 0.8333, 0.4314], ["Si", 0.0, 0.3333, 0.4314], ["C", 1.0, 0.5, 0.4178], ["C", 0.1667, 0.8333, 0.4178], ["C", 0.0, 0.0, 0.4178], ["C", 0.1667, 0.3333, 0.4178], ["C", 0.3333, 0.6667, 0.4178], ["C", 0.3333, 0.1667, 0.4178], ["C", 0.5, 0.5, 0.4178], ["C", 0.6667, 0.8333, 0.4178], ["C", 0.5, 1.0, 0.4178], ["C", 0.6667, 0.3333, 0.4178], ["C", 0.8333, 0.6667, 0.4178], ["C", 0.8333, 0.1667, 0.4178], ["Si", 1.0, 0.5, 0.3767], ["Si", 0.1667, 0.8333, 0.3767], ["Si", 0.0, 0.0, 0.3767], ["Si", 0.1667, 0.3333, 0.3767], ["Si", 0.3333, 0.6667, 0.3767], ["Si", 0.3333, 0.1667, 0.3767], ["Si", 0.5, 0.5, 0.3767], ["Si", 0.6667, 0.8333, 0.3767], ["Si", 0.5, 1.0, 0.3767], ["Si", 0.6667, 0.3333, 0.3767], ["Si", 0.8333, 0.6667, 0.3767], ["Si", 0.8333, 0.1667, 0.3767], ["C", 0.1667, 0.6667, 0.363], ["C", 0.3333, 0.0, 0.363], ["C", 0.1667, 0.1667, 0.363], ["C", 0.3333, 0.5, 0.363], ["C", 0.5, 0.8333, 0.363], ["C", 0.5, 0.3333, 0.363], ["C", 0.6667, 0.6667, 0.363], ["C", 0.8333, 0.0, 0.363], ["C", 0.6667, 0.1667, 0.363], ["C", 0.8333, 0.5, 0.363], ["C", 0.0, 0.8333, 0.363], ["C", 0.0, 0.3333, 0.363], ["H", 0.1667, 0.6667, 0.3397], ["H", 0.3333, 0.0, 0.3397], ["H", 0.1667, 0.1667, 0.3397], ["H", 0.3333, 0.5, 0.3397], ["H", 0.5, 0.8333, 0.3397], ["H", 0.5, 0.3333, 0.3397], ["H", 0.6667, 0.6667, 0.3397], ["H", 0.8333, 0.0, 0.3397], ["H", 0.6667, 0.1667, 0.3397], ["H", 0.8333, 0.5, 0.3397], ["H", 0.0, 0.8333, 0.3397], ["H", 0.0, 0.3333, 0.3397], ["Si", 0.0007, 0.5009, 0.9998], ["Si", 0.1657, 0.8361, 0.0004], ["Si", 0.0025, 0.003, 0.9987], ["Si", 0.1688, 0.3374, 0.9981], ["Si", 0.332, 0.6664, 1.0], ["Si", 0.3375, 0.1706, 0.001], ["Si", 0.5056, 0.5049, 0.9977], ["Si", 0.6702, 0.8366, 0.9999], ["Si", 0.5036, 0.0023, 0.0013], ["Si", 0.6702, 0.3346, 0.999], ["Si", 0.839, 0.6673, 0.9977], ["Si", 0.8373, 0.1707, 0.0002], ["C", 0.1672, 0.6688, 0.0137], ["C", 0.3355, 0.0013, 0.0139], ["C", 0.1685, 0.1705, 0.013], ["C", 0.3372, 0.5023, 0.0123], ["C", 0.5012, 0.8331, 0.0135], ["C", 0.504, 0.3385, 0.013], ["C", 0.6715, 0.6696, 0.0118], ["C", 0.8356, 0.002, 0.0132], ["C", 0.6688, 0.168, 0.0139], ["C", 0.8354, 0.5014, 0.0132], ["C", 0.0002, 0.8353, 0.0134], ["C", 0.0033, 0.3362, 0.0133], ["Si", 0.1665, 0.667, 0.0547], ["Si", 0.3335, 0.0, 0.0549], ["Si", 0.1666, 0.1675, 0.0542], ["Si", 0.3341, 0.5, 0.054], ["Si", 0.5001, 0.833, 0.0548], ["Si", 0.5008, 0.3348, 0.0543], ["Si", 0.6677, 0.667, 0.0539], ["Si", 0.8339, 0.0001, 0.0544], ["Si", 0.6671, 0.1671, 0.0548], ["Si", 0.8338, 0.5004, 0.0543], ["Si", 0.9997, 0.8334, 0.0543], ["Si", 0.0007, 0.3339, 0.0544], ["C", 0.1667, 0.5, 0.0683], ["C", 0.3333, 0.8333, 0.0683], ["C", 0.1667, 1.0, 0.0683], ["C", 0.3333, 0.3333, 0.0683], ["C", 0.5, 0.6667, 0.0683], ["C", 0.5, 0.1667, 0.0683], ["C", 0.6667, 0.5, 0.0683], ["C", 0.8333, 0.8333, 0.0683], ["C", 0.6667, 1.0, 0.0683], ["C", 0.8333, 0.3333, 0.0683], ["C", 0.0, 0.6667, 0.0683], ["C", 0.0, 0.1667, 0.0683], ["Si", 0.1667, 0.5, 0.1094], ["Si", 0.3333, 0.8333, 0.1094], ["Si", 0.1667, 1.0, 0.1094], ["Si", 0.3333, 0.3333, 0.1094], ["Si", 0.5, 0.6667, 0.1094], ["Si", 0.5, 0.1667, 0.1094], ["Si", 0.6667, 0.5, 0.1094], ["Si", 0.8333, 0.8333, 0.1094], ["Si", 0.6667, 1.0, 0.1094], ["Si", 0.8333, 0.3333, 0.1094], ["Si", 0.0, 0.6667, 0.1094], ["Si", 0.0, 0.1667, 0.1094], ["C", 0.1667, 0.6667, 0.1231], ["C", 0.3333, 0.0, 0.1231], ["C", 0.1667, 0.1667, 0.1231], ["C", 0.3333, 0.5, 0.1231], ["C", 0.5, 0.8333, 0.1231], ["C", 0.5, 0.3333, 0.1231], ["C", 0.6667, 0.6667, 0.1231], ["C", 0.8333, 0.0, 0.1231], ["C", 0.6667, 0.1667, 0.1231], ["C", 0.8333, 0.5, 0.1231], ["C", 0.0, 0.8333, 0.1231], ["C", 0.0, 0.3333, 0.1231], ["Si", 0.1667, 0.6667, 0.1642], ["Si", 0.3333, 0.0, 0.1642], ["Si", 0.1667, 0.1667, 0.1642], ["Si", 0.3333, 0.5, 0.1642], ["Si", 0.5, 0.8333, 0.1642], ["Si", 0.5, 0.3333, 0.1642], ["Si", 0.6667, 0.6667, 0.1642], ["Si", 0.8333, 0.0, 0.1642], ["Si", 0.6667, 0.1667, 0.1642], ["Si", 0.8333, 0.5, 0.1642], ["Si", 0.0, 0.8333, 0.1642], ["Si", 0.0, 0.3333, 0.1642], ["C", 1.0, 0.5, 0.1777], ["C", 0.1667, 0.8333, 0.1777], ["C", 0.0, 0.0, 0.1777], ["C", 0.1667, 0.3333, 0.1777], ["C", 0.3333, 0.6667, 0.1777], ["C", 0.3333, 0.1667, 0.1777], ["C", 0.5, 0.5, 0.1777], ["C", 0.6667, 0.8333, 0.1777], ["C", 0.5, 1.0, 0.1777], ["C", 0.6667, 0.3333, 0.1777], ["C", 0.8333, 0.6667, 0.1777], ["C", 0.8333, 0.1667, 0.1777], ["Si", 1.0, 0.5, 0.2189], ["Si", 0.1667, 0.8333, 0.2189], ["Si", 0.0, 0.0, 0.2189], ["Si", 0.1667, 0.3333, 0.2189], ["Si", 0.3333, 0.6667, 0.2189], ["Si", 0.3333, 0.1667, 0.2189], ["Si", 0.5, 0.5, 0.2189], ["Si", 0.6667, 0.8333, 0.2189], ["Si", 0.5, 1.0, 0.2189], ["Si", 0.6667, 0.3333, 0.2189], ["Si", 0.8333, 0.6667, 0.2189], ["Si", 0.8333, 0.1667, 0.2189], ["C", 0.1667, 0.6667, 0.2326], ["C", 0.3333, 0.0, 0.2326], ["C", 0.1667, 0.1667, 0.2326], ["C", 0.3333, 0.5, 0.2326], ["C", 0.5, 0.8333, 0.2326], ["C", 0.5, 0.3333, 0.2326], ["C", 0.6667, 0.6667, 0.2326], ["C", 0.8333, 0.0, 0.2326], ["C", 0.6667, 0.1667, 0.2326], ["C", 0.8333, 0.5, 0.2326], ["C", 0.0, 0.8333, 0.2326], ["C", 0.0, 0.3333, 0.2326], ["H", 0.1667, 0.6667, 0.2558], ["H", 0.3333, 0.0, 0.2558], ["H", 0.1667, 0.1667, 0.2558], ["H", 0.3333, 0.5, 0.2558], ["H", 0.5, 0.8333, 0.2558], ["H", 0.5, 0.3333, 0.2558], ["H", 0.6667, 0.6667, 0.2558], ["H", 0.8333, 0.0, 0.2558], ["H", 0.6667, 0.1667, 0.2558], ["H", 0.8333, 0.5, 0.2558], ["H", 0.0, 0.8333, 0.2558], ["H", 0.0, 0.3333, 0.2558], ["Ga", 0.4116, 0.4909, 0.7014], ["O", 0.5411, 0.4914, 0.7282], ["Ga", 0.4911, 0.8707, 0.8963], ["N", 0.5523, 0.3381, 0.8305], ["O", 0.983, 0.6822, 0.6776], ["O", 0.8755, 0.3956, 0.6801], ["Ga", 0.5058, 0.3358, 0.6541], ["Ga", 0.0021, 0.8647, 0.8741], ["O", 0.3881, 0.9342, 0.7475], ["O", 0.5063, 0.9903, 0.9646], ["O", 0.8364, 0.1695, 0.9649], ["O", 0.5179, 0.6674, 0.6828], ["O", 0.5399, 0.233, 0.7696], ["O", 0.4709, 0.7002, 0.915], ["O", 0.347, 0.7305, 0.8696], ["Ga", 0.194, 0.2149, 0.8897], ["N", 0.2782, 0.2116, 0.8515], ["O", 0.0385, 0.7816, 0.9051], ["Ga", 0.1816, 0.1903, 0.6534], ["O", 0.4314, 0.4164, 0.8952], ["O", 0.8666, 0.2286, 0.8627], ["Ga", 0.6187, 0.6473, 0.7543], ["O", 0.3791, 0.0168, 0.8096], ["O", 0.4919, 0.9875, 0.6327], ["O", 0.9927, 0.677, 0.7879], ["O", 0.668, 0.3279, 0.9642], ["O", 0.141, 0.0328, 0.6766], ["Ga", 0.8371, 0.5139, 0.6531], ["Ga", 0.8825, 0.1827, 0.7259], ["Ga", 0.0055, 0.6722, 0.9415], ["O", 0.3408, 0.8908, 0.9113], ["Ga", 0.1863, 0.7502, 0.8863], ["O", 0.003, 0.0392, 0.8781], ["O", 0.6697, 0.3496, 0.6303], ["Ga", 0.363, 0.5563, 0.8879], ["Ga", 0.5066, 0.3656, 0.7926], ["O", 0.6993, 0.8992, 0.8532], ["O", 0.1281, 0.3113, 0.6331], ["Ga", 0.312, 0.0851, 0.6957], ["O", 0.7203, 0.6958, 0.9069], ["O", 0.3128, 0.9069, 0.6875], ["O", 0.3361, 0.1928, 0.6299], ["O", 0.9764, 0.1284, 0.8179], ["Ga", 0.9999, 0.542, 0.7053], ["Ga", 0.6109, 0.6836, 0.9378], ["O", 0.2573, 0.4108, 0.7297], ["N", 0.1688, 0.3883, 0.8984], ["O", 0.292, 0.2798, 0.7861], ["O", 0.0102, 0.0051, 0.6302], ["O", 0.847, 0.6731, 0.6293], ["O", 0.007, 0.507, 0.9638], ["O", 0.871, 0.5644, 0.7296], ["O", 0.0111, 0.0062, 0.9634], ["O", 0.3394, 0.1652, 0.9657], ["Ga", 0.5607, 0.9192, 0.7507], ["O", 0.6895, 0.0108, 0.7201], ["O", 0.9396, 0.1832, 0.6861], ["O", 0.669, 0.845, 0.963], ["O", 0.8325, 0.8146, 0.6766], ["Ga", 0.0071, 0.8553, 0.6549], ["O", 0.1805, 0.406, 0.8348], ["O", 0.1494, 0.851, 0.8524], ["Ga", 0.0516, 0.3898, 0.8684], ["La", 0.8041, 0.5, 0.8428], ["Ga", 0.6883, 0.1786, 0.8839], ["Ga", 0.1718, 0.0182, 0.9464], ["La", 0.7066, 0.9646, 0.6713], ["O", 0.5203, 0.5024, 0.6306], ["O", 0.667, 0.811, 0.6307], ["Ga", 0.4168, 0.1401, 0.8418], ["O", 0.1518, 0.9601, 0.7839], ["Ga", 0.3197, 0.8454, 0.6504], ["O", 0.4741, 0.7121, 0.7538], ["O", 0.2514, 0.1158, 0.9129], ["N", 0.1661, 0.8424, 0.9621], ["N", 0.1865, 0.6281, 0.7186], ["O", 0.1187, 0.4885, 0.7773], ["O", 0.618, 0.5547, 0.7869], ["N", 0.6786, 0.0259, 0.7838], ["O", 0.6742, 0.5016, 0.6741], ["O", 0.5206, 0.5171, 0.9613], ["O", 0.6927, 0.3494, 0.8873], ["Ga", 0.6835, 0.7306, 0.8702], ["O", 0.3413, 0.3331, 0.6761], ["Ga", 0.718, 0.2189, 0.7785], ["Ga", 0.3463, 0.0609, 0.7699], ["O", 0.0465, 0.5425, 0.8502], ["Ga", 0.6901, 0.025, 0.9459], ["Ga", 0.6501, 0.6562, 0.6579], ["O", 0.2678, 0.7333, 0.8081], ["Ga", 0.168, 0.8373, 0.8117], ["N", 0.6686, 0.0259, 0.9068], ["Ga", 0.9414, 0.4963, 0.7684], ["Ga", 0.2011, 0.2351, 0.7489], ["Ga", 0.178, 0.238, 0.8206], ["Ga", 0.4563, 0.4033, 0.8556], ["O", 0.8417, 0.7335, 0.8529], ["O", 0.1109, 0.6011, 0.9159], ["O", 0.3205, 0.6674, 0.9638], ["O", 0.8483, 0.6632, 0.962], ["Ga", 0.8777, 0.0625, 0.8543], ["O", 0.824, 0.384, 0.8002], ["O", 0.5217, 0.0616, 0.8596], ["La", 0.5004, 0.8781, 0.8256], ["O", 0.7975, 0.7739, 0.7388], ["La", 0.6425, 0.3453, 0.72], ["La", 0.5196, 0.3135, 0.9288], ["Ga", 0.9565, 0.31, 0.6551], ["Ga", 0.1522, 0.5429, 0.8165], ["Ga", 0.2632, 0.5703, 0.7486], ["O", 0.1703, 0.3511, 0.9627], ["O", 0.16, 0.8436, 0.6309], ["Ga", 0.2266, 0.8156, 0.7235], ["O", 0.8228, 0.1589, 0.6315], ["N", 0.837, 0.3118, 0.7442], ["Ga", 0.1386, 0.47, 0.939], ["O", 0.0724, 0.85, 0.7295], ["O", 0.9967, 0.1364, 0.7514], ["O", 0.3171, 0.6872, 0.633], ["O", 0.4984, 0.5996, 0.8539], ["O", 0.4962, 0.1999, 0.6817], ["Ga", 0.9633, 0.82, 0.7678], ["Ga", 0.8916, 0.7378, 0.7095], ["Ga", 0.3299, 0.8354, 0.9491], ["O", 0.3036, 0.1458, 0.7342], ["O", 0.9781, 0.4783, 0.6305], ["O", 0.8459, 0.858, 0.7907], ["Ga", 0.8655, 0.031, 0.7847]]}, "structure_after_r2scan": {"lattice_angstrom": [[9.228, 5.328, 0.0], [-9.228, 5.328, 0.0], [0.0, 0.0, 46.016]], "sites_fractional": [["Si", 0.9961, 0.4965, 0.5951], ["Si", 0.1623, 0.8329, 0.5948], ["Si", 0.9983, 0.9992, 0.5951], ["Si", 0.1599, 0.3298, 0.5966], ["Si", 0.3292, 0.668, 0.5978], ["Si", 0.3319, 0.1673, 0.5944], ["Si", 0.5, 0.4977, 0.5953], ["Si", 0.6629, 0.8257, 0.5956], ["Si", 0.4978, 0.9963, 0.5969], ["Si", 0.6655, 0.3328, 0.5949], ["Si", 0.8327, 0.665, 0.5939], ["Si", 0.8285, 0.163, 0.596], ["C", 0.1629, 0.6652, 0.5823], ["C", 0.3319, 0.9988, 0.5824], ["C", 0.1642, 0.1667, 0.5818], ["C", 0.3298, 0.4988, 0.5843], ["C", 0.498, 0.8305, 0.5825], ["C", 0.4987, 0.3317, 0.5811], ["C", 0.6652, 0.6633, 0.5811], ["C", 0.8298, 0.997, 0.5826], ["C", 0.6633, 0.1638, 0.5826], ["C", 0.8322, 0.4984, 0.5812], ["C", 0.9978, 0.8334, 0.5813], ["C", 0.9965, 0.3304, 0.5821], ["Si", 0.1661, 0.6664, 0.5411], ["Si", 0.3335, 0.9997, 0.5411], ["Si", 0.1661, 0.1671, 0.5408], ["Si", 0.3324, 0.5, 0.5418], ["Si", 0.4995, 0.8327, 0.5414], ["Si", 0.5, 0.3331, 0.5406], ["Si", 0.6662, 0.666, 0.5406], ["Si", 0.8324, 0.9994, 0.5412], ["Si", 0.6657, 0.1656, 0.5412], ["Si", 0.8332, 0.4997, 0.5405], ["Si", 0.9997, 0.8335, 0.5405], ["Si", 0.9994, 0.3327, 0.541], ["C", 0.1667, 0.5, 0.5273], ["C", 0.3333, 0.8333, 0.5273], ["C", 0.1667, 1.0, 0.5273], ["C", 0.3333, 0.3333, 0.5273], ["C", 0.5, 0.6667, 0.5273], ["C", 0.5, 0.1667, 0.5273], ["C", 0.6667, 0.5, 0.5273], ["C", 0.8333, 0.8333, 0.5273], ["C", 0.6667, 1.0, 0.5273], ["C", 0.8333, 0.3333, 0.5273], ["C", 0.0, 0.6667, 0.5273], ["C", 0.0, 0.1667, 0.5273], ["Si", 0.1667, 0.5, 0.4861], ["Si", 0.3333, 0.8333, 0.4861], ["Si", 0.1667, 1.0, 0.4861], ["Si", 0.3333, 0.3333, 0.4861], ["Si", 0.5, 0.6667, 0.4861], ["Si", 0.5, 0.1667, 0.4861], ["Si", 0.6667, 0.5, 0.4861], ["Si", 0.8333, 0.8333, 0.4861], ["Si", 0.6667, 1.0, 0.4861], ["Si", 0.8333, 0.3333, 0.4861], ["Si", 0.0, 0.6667, 0.4861], ["Si", 0.0, 0.1667, 0.4861], ["C", 0.1667, 0.6667, 0.4724], ["C", 0.3333, 0.0, 0.4724], ["C", 0.1667, 0.1667, 0.4724], ["C", 0.3333, 0.5, 0.4724], ["C", 0.5, 0.8333, 0.4724], ["C", 0.5, 0.3333, 0.4724], ["C", 0.6667, 0.6667, 0.4724], ["C", 0.8333, 0.0, 0.4724], ["C", 0.6667, 0.1667, 0.4724], ["C", 0.8333, 0.5, 0.4724], ["C", 0.0, 0.8333, 0.4724], ["C", 0.0, 0.3333, 0.4724], ["Si", 0.1667, 0.6667, 0.4314], ["Si", 0.3333, 0.0, 0.4314], ["Si", 0.1667, 0.1667, 0.4314], ["Si", 0.3333, 0.5, 0.4314], ["Si", 0.5, 0.8333, 0.4314], ["Si", 0.5, 0.3333, 0.4314], ["Si", 0.6667, 0.6667, 0.4314], ["Si", 0.8333, 0.0, 0.4314], ["Si", 0.6667, 0.1667, 0.4314], ["Si", 0.8333, 0.5, 0.4314], ["Si", 0.0, 0.8333, 0.4314], ["Si", 0.0, 0.3333, 0.4314], ["C", 1.0, 0.5, 0.4178], ["C", 0.1667, 0.8333, 0.4178], ["C", 0.0, 0.0, 0.4178], ["C", 0.1667, 0.3333, 0.4178], ["C", 0.3333, 0.6667, 0.4178], ["C", 0.3333, 0.1667, 0.4178], ["C", 0.5, 0.5, 0.4178], ["C", 0.6667, 0.8333, 0.4178], ["C", 0.5, 1.0, 0.4178], ["C", 0.6667, 0.3333, 0.4178], ["C", 0.8333, 0.6667, 0.4178], ["C", 0.8333, 0.1667, 0.4178], ["Si", 1.0, 0.5, 0.3767], ["Si", 0.1667, 0.8333, 0.3767], ["Si", 0.0, 0.0, 0.3767], ["Si", 0.1667, 0.3333, 0.3767], ["Si", 0.3333, 0.6667, 0.3767], ["Si", 0.3333, 0.1667, 0.3767], ["Si", 0.5, 0.5, 0.3767], ["Si", 0.6667, 0.8333, 0.3767], ["Si", 0.5, 1.0, 0.3767], ["Si", 0.6667, 0.3333, 0.3767], ["Si", 0.8333, 0.6667, 0.3767], ["Si", 0.8333, 0.1667, 0.3767], ["C", 0.1667, 0.6667, 0.363], ["C", 0.3333, 0.0, 0.363], ["C", 0.1667, 0.1667, 0.363], ["C", 0.3333, 0.5, 0.363], ["C", 0.5, 0.8333, 0.363], ["C", 0.5, 0.3333, 0.363], ["C", 0.6667, 0.6667, 0.363], ["C", 0.8333, 0.0, 0.363], ["C", 0.6667, 0.1667, 0.363], ["C", 0.8333, 0.5, 0.363], ["C", 0.0, 0.8333, 0.363], ["C", 0.0, 0.3333, 0.363], ["H", 0.1667, 0.6667, 0.3397], ["H", 0.3333, 0.0, 0.3397], ["H", 0.1667, 0.1667, 0.3397], ["H", 0.3333, 0.5, 0.3397], ["H", 0.5, 0.8333, 0.3397], ["H", 0.5, 0.3333, 0.3397], ["H", 0.6667, 0.6667, 0.3397], ["H", 0.8333, 0.0, 0.3397], ["H", 0.6667, 0.1667, 0.3397], ["H", 0.8333, 0.5, 0.3397], ["H", 0.0, 0.8333, 0.3397], ["H", 0.0, 0.3333, 0.3397], ["Si", 0.0004, 0.5015, 0.9995], ["Si", 0.1657, 0.8345, 0.0009], ["Si", 0.0024, 0.0024, 0.9992], ["Si", 0.1689, 0.3355, 0.9994], ["Si", 0.3326, 0.6646, 0.0008], ["Si", 0.3385, 0.1707, 0.0006], ["Si", 0.5063, 0.5028, 0.9984], ["Si", 0.6697, 0.8329, 0.001], ["Si", 0.5032, 0.0011, 0.0013], ["Si", 0.6677, 0.3333, 0.9988], ["Si", 0.8359, 0.6673, 0.9993], ["Si", 0.8354, 0.1687, 0.0001], ["C", 0.1669, 0.6672, 0.0138], ["C", 0.3355, 0.0006, 0.0138], ["C", 0.169, 0.1691, 0.0133], ["C", 0.3371, 0.5008, 0.0129], ["C", 0.501, 0.8322, 0.0135], ["C", 0.5035, 0.3364, 0.0133], ["C", 0.6704, 0.6679, 0.0134], ["C", 0.8354, 0.0011, 0.0134], ["C", 0.6682, 0.1675, 0.0138], ["C", 0.8347, 0.5004, 0.013], ["C", 0.0002, 0.8347, 0.0137], ["C", 0.0017, 0.3359, 0.0131], ["Si", 0.1663, 0.6666, 0.0548], ["Si", 0.3337, 1.0, 0.0549], ["Si", 0.167, 0.1673, 0.0544], ["Si", 0.3343, 0.4999, 0.0543], ["Si", 0.5001, 0.8329, 0.0548], ["Si", 0.5005, 0.3342, 0.0543], ["Si", 0.6674, 0.6666, 0.0545], ["Si", 0.8339, 0.0001, 0.0546], ["Si", 0.6667, 0.1669, 0.0547], ["Si", 0.8335, 0.5, 0.0543], ["Si", 0.9997, 0.8334, 0.0546], ["Si", 0.0001, 0.3339, 0.0544], ["C", 0.1667, 0.5, 0.0683], ["C", 0.3333, 0.8333, 0.0683], ["C", 0.1667, 1.0, 0.0683], ["C", 0.3333, 0.3333, 0.0683], ["C", 0.5, 0.6667, 0.0683], ["C", 0.5, 0.1667, 0.0683], ["C", 0.6667, 0.5, 0.0683], ["C", 0.8333, 0.8333, 0.0683], ["C", 0.6667, 1.0, 0.0683], ["C", 0.8333, 0.3333, 0.0683], ["C", 0.0, 0.6667, 0.0683], ["C", 0.0, 0.1667, 0.0683], ["Si", 0.1667, 0.5, 0.1094], ["Si", 0.3333, 0.8333, 0.1094], ["Si", 0.1667, 1.0, 0.1094], ["Si", 0.3333, 0.3333, 0.1094], ["Si", 0.5, 0.6667, 0.1094], ["Si", 0.5, 0.1667, 0.1094], ["Si", 0.6667, 0.5, 0.1094], ["Si", 0.8333, 0.8333, 0.1094], ["Si", 0.6667, 1.0, 0.1094], ["Si", 0.8333, 0.3333, 0.1094], ["Si", 0.0, 0.6667, 0.1094], ["Si", 0.0, 0.1667, 0.1094], ["C", 0.1667, 0.6667, 0.1231], ["C", 0.3333, 0.0, 0.1231], ["C", 0.1667, 0.1667, 0.1231], ["C", 0.3333, 0.5, 0.1231], ["C", 0.5, 0.8333, 0.1231], ["C", 0.5, 0.3333, 0.1231], ["C", 0.6667, 0.6667, 0.1231], ["C", 0.8333, 0.0, 0.1231], ["C", 0.6667, 0.1667, 0.1231], ["C", 0.8333, 0.5, 0.1231], ["C", 0.0, 0.8333, 0.1231], ["C", 0.0, 0.3333, 0.1231], ["Si", 0.1667, 0.6667, 0.1642], ["Si", 0.3333, 0.0, 0.1642], ["Si", 0.1667, 0.1667, 0.1642], ["Si", 0.3333, 0.5, 0.1642], ["Si", 0.5, 0.8333, 0.1642], ["Si", 0.5, 0.3333, 0.1642], ["Si", 0.6667, 0.6667, 0.1642], ["Si", 0.8333, 0.0, 0.1642], ["Si", 0.6667, 0.1667, 0.1642], ["Si", 0.8333, 0.5, 0.1642], ["Si", 0.0, 0.8333, 0.1642], ["Si", 0.0, 0.3333, 0.1642], ["C", 1.0, 0.5, 0.1777], ["C", 0.1667, 0.8333, 0.1777], ["C", 0.0, 0.0, 0.1777], ["C", 0.1667, 0.3333, 0.1777], ["C", 0.3333, 0.6667, 0.1777], ["C", 0.3333, 0.1667, 0.1777], ["C", 0.5, 0.5, 0.1777], ["C", 0.6667, 0.8333, 0.1777], ["C", 0.5, 1.0, 0.1777], ["C", 0.6667, 0.3333, 0.1777], ["C", 0.8333, 0.6667, 0.1777], ["C", 0.8333, 0.1667, 0.1777], ["Si", 1.0, 0.5, 0.2189], ["Si", 0.1667, 0.8333, 0.2189], ["Si", 0.0, 0.0, 0.2189], ["Si", 0.1667, 0.3333, 0.2189], ["Si", 0.3333, 0.6667, 0.2189], ["Si", 0.3333, 0.1667, 0.2189], ["Si", 0.5, 0.5, 0.2189], ["Si", 0.6667, 0.8333, 0.2189], ["Si", 0.5, 1.0, 0.2189], ["Si", 0.6667, 0.3333, 0.2189], ["Si", 0.8333, 0.6667, 0.2189], ["Si", 0.8333, 0.1667, 0.2189], ["C", 0.1667, 0.6667, 0.2326], ["C", 0.3333, 0.0, 0.2326], ["C", 0.1667, 0.1667, 0.2326], ["C", 0.3333, 0.5, 0.2326], ["C", 0.5, 0.8333, 0.2326], ["C", 0.5, 0.3333, 0.2326], ["C", 0.6667, 0.6667, 0.2326], ["C", 0.8333, 0.0, 0.2326], ["C", 0.6667, 0.1667, 0.2326], ["C", 0.8333, 0.5, 0.2326], ["C", 0.0, 0.8333, 0.2326], ["C", 0.0, 0.3333, 0.2326], ["H", 0.1667, 0.6667, 0.2558], ["H", 0.3333, 0.0, 0.2558], ["H", 0.1667, 0.1667, 0.2558], ["H", 0.3333, 0.5, 0.2558], ["H", 0.5, 0.8333, 0.2558], ["H", 0.5, 0.3333, 0.2558], ["H", 0.6667, 0.6667, 0.2558], ["H", 0.8333, 0.0, 0.2558], ["H", 0.6667, 0.1667, 0.2558], ["H", 0.8333, 0.5, 0.2558], ["H", 0.0, 0.8333, 0.2558], ["H", 0.0, 0.3333, 0.2558], ["Ga", 0.4153, 0.4747, 0.7004], ["O", 0.5327, 0.4645, 0.7293], ["Ga", 0.4966, 0.822, 0.8965], ["N", 0.5873, 0.3316, 0.8278], ["O", 0.9797, 0.679, 0.6788], ["O", 0.875, 0.3933, 0.681], ["Ga", 0.5053, 0.3263, 0.6531], ["Ga", 0.0089, 0.8071, 0.8738], ["O", 0.4, 0.9241, 0.7457], ["O", 0.5054, 0.9872, 0.9644], ["O", 0.831, 0.1646, 0.9649], ["O", 0.5106, 0.651, 0.6827], ["O", 0.5639, 0.2251, 0.7696], ["O", 0.4855, 0.6574, 0.9163], ["O", 0.3845, 0.7329, 0.8649], ["Ga", 0.2106, 0.1504, 0.8849], ["N", 0.3152, 0.175, 0.8491], ["O", 0.0387, 0.7112, 0.9041], ["Ga", 0.1759, 0.179, 0.6533], ["O", 0.4982, 0.3727, 0.8975], ["O", 0.9127, 0.1897, 0.8647], ["Ga", 0.6168, 0.6359, 0.7517], ["O", 0.4099, 0.9881, 0.8073], ["O", 0.4901, 0.9837, 0.6326], ["O", 0.0231, 0.6517, 0.7897], ["O", 0.6648, 0.3278, 0.9639], ["O", 0.1404, 0.0218, 0.6772], ["Ga", 0.8371, 0.5124, 0.6537], ["Ga", 0.9058, 0.1914, 0.7237], ["Ga", 0.995, 0.6715, 0.943], ["O", 0.3405, 0.8419, 0.9102], ["Ga", 0.201, 0.6911, 0.8819], ["O", 0.0244, 0.9875, 0.874], ["O", 0.6706, 0.3459, 0.6304], ["Ga", 0.3993, 0.4798, 0.8976], ["Ga", 0.5312, 0.365, 0.7908], ["O", 0.7242, 0.8702, 0.8535], ["O", 0.1318, 0.3098, 0.6332], ["Ga", 0.3165, 0.0751, 0.6938], ["O", 0.7625, 0.7199, 0.9091], ["O", 0.3072, 0.8888, 0.6877], ["O", 0.3336, 0.1852, 0.6299], ["O", 0.0025, 0.0864, 0.8138], ["Ga", 0.9784, 0.5397, 0.7087], ["Ga", 0.6466, 0.6727, 0.9403], ["O", 0.2587, 0.4003, 0.728], ["N", 0.2098, 0.3216, 0.897], ["O", 0.3132, 0.2508, 0.784], ["O", 0.0108, 0.0021, 0.6308], ["O", 0.8455, 0.6689, 0.6297], ["O", 0.0116, 0.5164, 0.9628], ["O", 0.8388, 0.5671, 0.7283], ["O", 0.0122, 0.0052, 0.9638], ["O", 0.3425, 0.164, 0.9652], ["Ga", 0.5774, 0.9112, 0.7462], ["O", 0.6983, 0.0384, 0.7171], ["O", 0.9612, 0.1917, 0.6847], ["O", 0.6721, 0.8344, 0.9643], ["O", 0.8312, 0.8125, 0.6753], ["Ga", 0.0066, 0.8463, 0.6552], ["O", 0.2086, 0.3644, 0.8349], ["O", 0.152, 0.7955, 0.8519], ["Ga", 0.099, 0.3585, 0.8711], ["La", 0.8364, 0.4586, 0.8456], ["Ga", 0.728, 0.1416, 0.8799], ["Ga", 0.174, 0.0167, 0.9478], ["La", 0.7241, 0.9693, 0.6704], ["O", 0.5161, 0.4949, 0.6306], ["O", 0.6624, 0.8064, 0.6309], ["Ga", 0.4679, 0.1264, 0.8362], ["O", 0.1787, 0.9373, 0.7868], ["Ga", 0.3198, 0.8384, 0.6497], ["O", 0.4731, 0.7037, 0.752], ["O", 0.2582, 0.0597, 0.9124], ["N", 0.1636, 0.8366, 0.9622], ["N", 0.1481, 0.6116, 0.73], ["O", 0.1516, 0.4545, 0.7794], ["O", 0.592, 0.5525, 0.787], ["N", 0.7064, 0.0116, 0.7794], ["O", 0.6683, 0.4936, 0.6738], ["O", 0.5248, 0.5175, 0.9632], ["O", 0.7337, 0.3115, 0.8875], ["Ga", 0.6978, 0.7009, 0.8717], ["O", 0.3388, 0.3132, 0.6766], ["Ga", 0.7428, 0.2071, 0.7764], ["Ga", 0.3673, 0.051, 0.7691], ["O", 0.0859, 0.5078, 0.8517], ["Ga", 0.6986, 0.0068, 0.9465], ["Ga", 0.6451, 0.6494, 0.6572], ["O", 0.2961, 0.7016, 0.8085], ["Ga", 0.2022, 0.809, 0.8119], ["N", 0.6555, 0.9986, 0.9087], ["Ga", 0.9873, 0.4755, 0.7707], ["Ga", 0.2204, 0.2282, 0.7466], ["Ga", 0.2042, 0.1994, 0.8183], ["Ga", 0.4835, 0.3718, 0.8556], ["O", 0.842, 0.6791, 0.8544], ["O", 0.1368, 0.5284, 0.907], ["O", 0.3172, 0.6629, 0.9643], ["O", 0.8402, 0.6681, 0.9632], ["Ga", 0.9089, 0.0245, 0.8492], ["O", 0.8597, 0.354, 0.8019], ["O", 0.5832, 0.0565, 0.8518], ["La", 0.5345, 0.8486, 0.8225], ["O", 0.7508, 0.7894, 0.7312], ["La", 0.646, 0.3309, 0.7187], ["La", 0.5373, 0.2151, 0.9255], ["Ga", 0.9644, 0.3163, 0.6546], ["Ga", 0.193, 0.5109, 0.8178], ["Ga", 0.2739, 0.5609, 0.7479], ["O", 0.1692, 0.3454, 0.9641], ["O", 0.1596, 0.8388, 0.6311], ["Ga", 0.2263, 0.8077, 0.724], ["O", 0.8261, 0.1609, 0.6319], ["N", 0.8652, 0.323, 0.7436], ["Ga", 0.1597, 0.4816, 0.9434], ["O", 0.0633, 0.8372, 0.7312], ["O", 0.0144, 0.1301, 0.7483], ["O", 0.3168, 0.6803, 0.6329], ["O", 0.5103, 0.5583, 0.8603], ["O", 0.4997, 0.1886, 0.6802], ["Ga", 0.0022, 0.7968, 0.77], ["Ga", 0.873, 0.7438, 0.7111], ["Ga", 0.3284, 0.8315, 0.9487], ["O", 0.3134, 0.1271, 0.7335], ["O", 0.9795, 0.4785, 0.631], ["O", 0.8628, 0.8258, 0.7844], ["Ga", 0.8846, 0.0024, 0.778]]}, "definitions": "The barrier for holes is the channel's valence edge less the insulator's, and that for electrons is the insulator's conduction edge less the channel's. By our own rule, the glass's valence edge passes over one filled level for every 20 anions, which in oxides usually puts it 0.2 to 0.7 eV under the highest, and with nitrogen can put it further. Its conduction edge passes over up to as many empty levels that are spread over fewer than ten atoms.", "run_times": ["r²SCAN and HSE06 on the channel's crystal (8 atoms): 8 s on 16 vCPUs (Intel Xeon).", "melt, quench and vibrations of the glass with PET-MAD, 6 runs (119 atoms): 1,901 to 2,742 s each on 4 vCPUs (AMD EPYC).", "r²SCAN relaxation of the glass in the DFT code, 6 runs (119 atoms): 201 to 682 s each on 16 vCPUs (AMD EPYC, Intel Xeon).", "levels of the glass in the DFT code, once with HSE06 and twice with dielectric-dependent PBE0, 6 runs (119 atoms): 408 to 1,055 s each on 16 vCPUs (AMD EPYC, Intel Xeon).", "melt and quench of the insulator on the channel with PET-MAD, 10 runs (296 atoms): 1,082 to 1,491 s each on 16 vCPUs (AMD EPYC).", "r²SCAN relaxation of the stack in the DFT code, 10 runs (392 atoms): 239 to 1,221 s each on 16 vCPUs (AMD EPYC, Intel Xeon)."]}